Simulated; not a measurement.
{"formula": "ZrTi3N", "space_group": "Pm-3m", "property": "shifts of the vibrations at Γ with pressure", "method": {"name": "harmonic modes at Γ, from force constants by perturbation theory in r²SCAN, in cells with 2% less and more volume, with the shape and atoms relaxed", "program": "The DFT code, with our own scripts for the modes and their slopes", "known_error": "In our only test on a metal, Sb, the slope was nearly twice the measured one, while in 14 insulators without moments, half of 62 measured slopes, all under 10 cm⁻¹ per GPa, were met within 0.4."}, "notes": ["A Grüneisen parameter is −d ln ν/d ln V, and a slope is that times the frequency over the bulk modulus, both at zero pressure and 0 K.", "In our tests, two codes' Grüneisen parameters differed by up to 0.15 for lines above 170 cm⁻¹, and mostly by up to 0.4 for those from 90 to 150, and none under 90 was compared. For a line near 90 cm⁻¹ that pressure softens fast, they were −5.9 and −4.4.", "In our tests on 20 non-magnetic metals in r²SCAN, 1.5 times the k-points along each axis changed the highest line's Grüneisen parameter by 3% or less in 18, and by 10 and 14% in the other two.", "The k-points can move a metal's low modes far: in our tests a denser mesh raised one by half in one metal, and made a large imaginary one real in another."], "caution": "Some of these results are doubtful; see the notes after them.", "values": {"highest_mode_slope_cm-1_per_GPa": 7.4, "highest_mode_gruneisen_parameter": 2.2, "least_gruneisen_parameter_of_modes_from_50_cm-1": 0.8, "modes": [{"frequency_cm-1": 169, "symmetry": "T1u", "allowed_in": "infrared", "gruneisen_parameter": 1.8, "slope_cm-1_per_GPa": 2.0, "kinetic_energy_and_motion": "Ti 82%, N 17%"}, {"frequency_cm-1": 227, "symmetry": "T2u", "allowed_in": "neither Raman nor infrared", "gruneisen_parameter": 0.8, "slope_cm-1_per_GPa": 1.2, "kinetic_energy_and_motion": "Ti 100%"}, {"frequency_cm-1": 228, "symmetry": "T1u", "allowed_in": "infrared", "gruneisen_parameter": 1.11, "slope_cm-1_per_GPa": 1.7, "kinetic_energy_and_motion": "Zr 61%, Ti 38%"}, {"frequency_cm-1": 513, "symmetry": "T1u", "allowed_in": "infrared", "gruneisen_parameter": 2.2, "slope_cm-1_per_GPa": 7.4, "kinetic_energy_and_motion": "N 76%, Ti 23%; stretches Ti–N"}], "bulk_modulus_GPa": 152}, "structure": {"cell": {"a": 4.239}, "sites": [["Zr", "1a", 0, 0, 0], ["Ti", "3c", 0, 0.5, 0.5], ["N", "1b", 0.5, 0.5, 0.5]], "relaxed_in": "r²SCAN", "starting_structure": "a calculated one from the Open Quantum Materials Database"}, "ground_state": {"method": "r²SCAN", "program": "dft", "energy_above_hull_meV_per_atom": 137, "magnetic_order": "none"}, "notes_on_the_results": {"notes": ["If it's really a metal, free electrons largely hide the infrared lines.", "A separate calculation of its harmonic spectrum, by frozen waves, found no imaginary mode at its own wavevectors."]}, "run_times": {"this_property": ["r²SCAN relaxation in a fixed cell, 3 runs (5 atoms, 1,372 k-points, 1 step): 4 s each on 4 vCPUs (AMD EPYC), summing to 12 s.", "r²SCAN DFPT Γ-point phonons with their ground state, 3 runs (5 atoms, 1,372 k-points): 44 s to 2.5 min each on 16 vCPUs, summing to 4.2 min.", "Together these used 68 vCPU-minutes."]}}